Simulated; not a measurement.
{"formula": "TiNb4Mo", "space_group": "P-3m1", "property": "electric field gradients and quadrupole couplings", "method": {"name": "r²SCAN", "program": "dft", "known_error": "In our tests on 74 crystals, 83 quadrupole couplings of various elements lay typically 10% from the measured ones, and within 25% four times in five, though small ones can be far off."}, "notes": ["The gradients are for atoms at rest. Vzz is the tensor's principal value of largest size. A coupling is the size of eQVzz/h, for the isotope's tabulated quadrupole moment Q (Stone, IAEA, INDC(NDS)-0833, 2021). A site's number counts its element's sites in the structure's order."], "caution": "Some of these results are doubtful; see the notes after them.", "structure": {"cell": {"a": 4.678, "c": 5.481}, "sites": [["Ti", "1a", 0, 0, 0], ["Nb", "2d", "1/3", "2/3", 0.1655], ["Nb", "2d", "1/3", "2/3", 0.6684], ["Mo", "1b", 0, 0, 0.5]], "relaxed_in": "r²SCAN", "starting_structure": "a calculated one from the Alexandria database"}, "values": {"sites": {"Ti": {"Vzz_1e21_V_per_m2": -0.59, "asymmetry": 0.0, "isotope": "49Ti", "quadrupole_coupling_size_MHz": 3.5, "highest_NQR_line_MHz": 0.75}, "Nb1": {"Vzz_1e21_V_per_m2": 2.56, "asymmetry": 0.0, "Vzz_axis": "along c (towards a neighbouring Nb)", "isotope": "93Nb", "quadrupole_coupling_size_MHz": 19.8, "highest_NQR_line_MHz": 3.3}, "Nb2": {"Vzz_1e21_V_per_m2": 4.57, "asymmetry": 0.0, "Vzz_axis": "along c (towards a neighbouring Nb)", "isotope": "93Nb", "quadrupole_coupling_size_MHz": 35.3, "highest_NQR_line_MHz": 5.89}, "Mo": {"Vzz_1e21_V_per_m2": 1.56, "asymmetry": 0.0, "isotope": "95Mo", "quadrupole_coupling_size_MHz": 0.831, "highest_NQR_line_MHz": 0.249}}}, "ground_state": {"method": "r²SCAN", "program": "dft", "energy_above_hull_meV_per_atom": 48, "magnetic_order": "none"}, "notes_on_the_results": {"notes": ["By Löwdin's projections, Nb1's d orbitals hold 4.41 electrons, and dxy + dx²−y² − (dxz + dyz)/2 − dz² is −0.06, with z along the axis of Vzz; Nb2's d orbitals hold 4.39 electrons, and dxy + dx²−y² − (dxz + dyz)/2 − dz² is −0.11, with z along the axis of Vzz. These counts move charge from anions to cations, so they compare only between sites with like neighbours, and to about 0.03 electron. A positive imbalance makes Vzz more positive, but uneven p orbitals, which aren't counted, often outweigh it.", "At Ti and Mo, a coarser mesh of k-points may change the gradient by up to a quarter, or by 0.04 × 10²¹ V/m² where it is small."]}, "run_times": {"this_property": ["r²SCAN single point with electric field gradients (6 atoms, 3,888 k-points): 10 s on 16 vCPUs (AMD EPYC).", "r²SCAN single point with electric field gradients (6 atoms, 2,304 k-points): 23 s on 4 vCPUs (AMD EPYC).", "r²SCAN single point (6 atoms, 972 k-points): 21 s on 4 vCPUs (Intel Xeon).", "Together these used 5.6 vCPU-minutes."]}}